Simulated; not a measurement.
{"formula": "Au2InSb", "space_group": "Amm2", "property": "relaxed structure and formation energy", "method": {"name": "r²SCAN", "program": "dft", "known_error": "On compounds other than oxides and halides in our tests, it missed measured formation enthalpies by 0.06 eV per atom and volumes by 1.6% on average. Its competing phases and elements may have used any of our builds. Put on one zero, their energies agreed within 0.13 meV per atom in nine of ten, but about one magnetic run in fifty ended in another state."}, "notes": ["A learned potential took the relaxation's first steps, and DFT finished it. No distortion of lower symmetry was looked for, except any that an order of spins or orbitals brings, so the crystal may be unstable against one.", "The values with spin–orbit coupling rest on a further run, with no atom moved. All the others leave it out.", "The hull is built from a list of measured and predicted phases of these elements, in the same method. Most of those were relaxed by a learned potential and then loosely by DFT, which in a few left the potential's cell as it was.", "In our tests the cohesive energies of 22 transition metals missed by 0.4 eV per atom on average, and a compound carries its elements' errors in proportion.", "The states at the Fermi level are averaged over about 0.1 eV.", "A label such as Au1 counts that element's sites, in the structure's order.", "The formation energy is relative to fcc Au, tetragonal In and rhombohedral Sb."], "values": {"formation_energy_eV_per_atom": -0.11, "energy_above_hull_meV_per_atom": 57, "cohesive_energy_eV_per_atom": 3.06, "band_gap_eV": 0.0, "states_at_fermi_level_per_eV_per_atom": 0.36, "unenhanced_sommerfeld_coefficient_mJ_per_K2_per_mol_of_atoms": 0.86, "density_g_per_cm3": 11.94, "volume_Å3_per_atom": 21.92, "magnetic_order": "none", "formation_energy_with_spin_orbit_eV_per_atom": -0.11, "band_gap_with_spin_orbit_eV": 0.0, "states_at_fermi_level_with_spin_orbit_per_eV_per_atom": 0.37, "dimensions_of_bonding": 3, "is_polar": true, "nearest_neighbours_Å": {"Au–Sb": 2.78, "Au–In": 2.83}, "neighbours": {"Au1": "3 In (1 at 2.83 and 2 at 3.26 Å), 4 Sb at 2.89 Å and 2 Au at 2.94 Å", "Au2": "3 Sb (1 at 2.78 and 2 at 3.31 Å), 4 In at 2.88 Å and 2 Au at 2.94 Å", "In": "7 Au (1 at 2.83, 4 at 2.88 and 2 at 3.26 Å)", "Sb": "7 Au (1 at 2.78, 4 at 2.89 and 2 at 3.31 Å)"}, "shortest_distances_of_other_pairs_Å": {"In–Sb": 3.68}, "lowest_mixture_of_other_formulas": [{"formula": "Au3In2Sb", "space_group": "Cmcm", "share_of_atoms": 0.66, "formation_energy_eV_per_atom": -0.202, "structure_is_from": "Alexandria"}, {"formula": "AuSb2", "space_group": "Pa-3", "share_of_atoms": 0.21, "formation_energy_eV_per_atom": -0.059, "structure_is_from": "the Materials Project"}, {"formula": "Au10In3", "space_group": "P6_3/m", "share_of_atoms": 0.13, "formation_energy_eV_per_atom": -0.131, "structure_is_from": "the Materials Project"}], "energy_above_that_mixture_meV_per_atom": 53}, "structure": {"cell": {"a": 4.042, "b": 4.009, "c": 10.82}, "sites": [["Au", "2a", 0, 0, 0], ["Au", "2b", 0.5, 0, 0.1969], ["In", "2a", 0, 0, 0.738], ["Sb", "2b", 0.5, 0, 0.4539]], "relaxed_in": "r²SCAN", "before_relaxation": {"source": "a calculated one from the Alexandria database", "space_group": "Amm2", "cell": {"a": 4.074, "b": 4.088, "c": 10.89}, "sites": [["Au", "2a", 0, 0, 0], ["Au", "2b", 0.5, 0, 0.1949], ["In", "2a", 0, 0, 0.7381], ["Sb", "2b", 0.5, 0, 0.4535]]}}, "notes_on_the_results": {"notes": ["The crystal lies 57 meV per atom above another structure of this formula, one built by analogy with a form of Pt₂InSb, in space group P-6m2. That structure has a formation energy of −0.167 eV per atom and 22.9 Å³ per atom, and is listed with 4 atoms in its primitive cell. On its own mesh of k-points, that structure's gap is zero in r²SCAN.", "No lower state came from starting with parallel or opposed spins."]}, "run_times": {"relaxation_and_ground_state": ["The learned potential PET-MAD, first guess at the structure, which DFT may not use (4 atoms): 10 s on 4 vCPUs (Intel Xeon).", "r²SCAN single point, 11 runs: from 6 s (4 atoms, 420 k-points, light settings) to 41 s (8 atoms, 210 k-points, spin-polarised, light settings) on 4 vCPUs (Intel Xeon), summing to 3.0 min.", "r²SCAN single point (8 atoms, 270 k-points, spin-polarised, light settings): 25 s on 16 vCPUs (Intel Xeon).", "r²SCAN relaxation (4 atoms, 480 k-points, 7 steps): 38 s on 4 vCPUs (Intel Xeon).", "r²SCAN relaxation (4 atoms, 2,496 k-points, 6 steps): 28 s on 16 vCPUs (Intel Xeon).", "r²SCAN single point with band energies (4 atoms, 480 k-points, bands at 375 k-points): 27 s on 4 vCPUs (Intel Xeon).", "r²SCAN single point with density of states (4 atoms, 1,890 k-points): 56 s on 4 vCPUs (Intel Xeon).", "r²SCAN+SOC single point with density of states (4 atoms, 1,890 k-points): 75 s on 16 vCPUs (Intel Xeon).", "Together these used 55 vCPU-minutes."]}}